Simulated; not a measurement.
{"formula": "BaLa2ZnS5", "space_group": "I4/mcm", "property": "vacancy", "of": {"defect": "Ba vacancy", "charge": 0}, "method": {"name": "r²SCAN supercell, relaxed in a fixed cell", "program": "dft", "known_error": "In 25 pure metals the vacancy's energy was 0.3 eV from the measured one on average and up to 1.1 eV off, and five vacancies other than O's in compounds with a gap were 0.2 to 1.1 eV too low; no alloy or metallic compound was checked, and of magnetic compounds only two oxides, whose O vacancies were 0.3 and 0.9 eV too high."}, "notes": ["It is in a supercell of 72 atoms that repeats every 11.3 Å.", "In the compound the chemical potential of Ba is at most its element's, and wherever it is lower, the vacancy costs less by as much.", "Only the neutral defect was calculated, though in a crystal with a gap a charged one may cost less.", "The remaining notes are on the crystal's structure and ground state.", "The gap in r²SCAN is typically 20 to 30% too narrow, by our tests."], "caution": "Some of these results are doubtful; see the notes after them.", "structure": {"cell": {"a": 8.009, "c": 13.671}, "sites": [["Ba", "4a", 0, 0, 0.25], ["La", "8h", 0.1632, 0.6632, 0], ["Zn", "4b", 0, 0.5, 0.25], ["S", "4c", 0, 0, 0], ["S", "16l", 0.1495, 0.6495, 0.3633]], "relaxed_in": "r²SCAN", "starting_structure": "a measured one from the Crystallography Open Database"}, "values": {"formation_energy_with_its_atom_put_in_its_element_eV": 7.48, "element_as": "bcc Ba (space group Im-3m)", "change_of_net_moment_muB": 0.0}, "ground_state": {"method": "r²SCAN", "program": "dft", "energy_above_hull_meV_per_atom": 0, "magnetic_order": "none"}, "notes_on_the_results": {"notes": ["With no atom moved, it would take 8.09 eV in a run without spin, and perhaps far less with spin.", "Relaxing moves the nearest atoms: 10 S by between 1.09 Å inwards and 0.23 Å outwards; 4 Zn by between 0.06 Å inwards and 0.21 Å outwards. The distances that shorten by 0.4 Å or more, to under 3.6 Å, are 1 S–S from 3.58 to 2.09 Å and 1 S–S from 4.32 to 3.58 Å.", "The crystal's gap in r²SCAN is 1.86 eV, and the vacancy leaves no level deep in it, and no free electrons or holes.", "A learned potential (PET-OMat) gave DFT its first guess, and found no other low minimum by pushing the atoms around this vacancy. Four further starting structures for DFT had a new bond between two of the vacancy's anions. One of those gave the lowest form. Also relaxed: the same site from its first guess, 0.12 eV higher (its largest move is S's 0.13 Å); the same site from a starting structure with bonded anions, 0.20 eV higher (its largest move is S's 0.88 Å and its shortest new contact is S–S at 2.09 Å); the same site from a starting structure with bonded anions, 0.88 eV higher (its largest move is S's 1.62 Å and its shortest new contact is S–S at 2.12 Å); the same site from a starting structure with bonded anions, 1.45 eV higher."]}, "run_times": {"this_property": ["The learned potential PET-OMat, relaxations of a supercell with a vacancy (71 atoms, 1 defect position): 55 s on 16 vCPUs (AMD EPYC).", "r²SCAN relaxation in a fixed cell, 6 runs (4 k-points): from 22 s (71 atoms, 5 steps) to 72 s (71 atoms, 11 steps) on 16 vCPUs (AMD EPYC), summing to 3.8 min.", "r²SCAN single point, 12 runs (71 atoms): from 18 s (8 k-points) to 42 s (4 k-points, spin-polarised) on 16 vCPUs (AMD EPYC), summing to 5.8 min.", "r²SCAN single point, 3 runs: from 10 s (18 atoms, 16 k-points) to 43 s (71 atoms, 4 k-points) on 4 vCPUs (AMD EPYC), summing to 64 s.", "Together these used 2.9 vCPU-hours.", "Its runs, timed or not, include those on the perfect crystal, but not any shared ones behind its element's energy."]}}